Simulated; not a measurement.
{"formula": "Mo2SeS3", "space_group": "P-6m2", "property": "effective masses", "method": {"name": "r²SCAN+rVV10 without spin–orbit coupling or phonons, as the bare bands' conductivity masses, averaged over each edge's carriers at 300 K", "program": "The DFT code and BoltzTraP2 26.3.1", "known_error": "In our tests against HSE06 with spin–orbit coupling, r²SCAN's mean masses were 8% off for the electrons of 12 semiconductors and 13% off for the holes of nine, which were mostly too light."}, "notes": ["A carrier's mass is the harmonic mean over directions.", "The distance to the next band is the least at one k-point, among the states within 0.1 eV of the edge.", "Values are capped at 50 mₑ. A heavier mass is only rough, and the interpolation's noise can make it far too light."], "caution": "The crystal's structure or ground state is in some doubt; see the notes after the results.", "values": {"electron_mass_mₑ": 0.68, "electron_masses_by_direction_mₑ": {"in the ab plane": 0.45, "along c": "over 50"}, "electron_density_of_states_mass_mₑ": 2.7, "effective_density_of_conduction_states_at_300_K_per_cm3": 1.1e+20, "conduction_bottom_at": "K", "distance_to_the_next_conduction_band_eV": 0.0, "hole_mass_mₑ": 0.82, "hole_masses_by_direction_mₑ": {"in the ab plane": 0.73, "along c": 1.1}, "hole_density_of_states_mass_mₑ": 0.81, "effective_density_of_valence_states_at_300_K_per_cm3": 1.8e+19, "valence_top_at": "Γ", "distance_to_the_next_valence_band_eV": 0.01}, "structure": {"cell": {"a": 3.204, "c": 25.206}, "sites": [["Mo", "1a", 0, 0, 0], ["Mo", "1b", 0, 0, 0.5], ["Mo", "2h", "1/3", "2/3", 0.2456], ["Se", "2h", "1/3", "2/3", 0.4328], ["S", "2g", 0, 0, 0.1843], ["S", "2g", 0, 0, 0.307], ["S", "2h", "1/3", "2/3", 0.0613]], "relaxed_in": "r²SCAN+rVV10", "starting_structure": "a calculated one from the Alexandria database"}, "ground_state": {"method": "r²SCAN+rVV10", "program": "dft", "energy_above_hull_meV_per_atom": 9, "magnetic_order": "none"}, "notes_on_the_results": {"notes": ["Electrons, whose edge lies at K: 0.45 mₑ in the ab plane and 190 along c, with a harmonic mean of 0.68. Their density-of-states mass, with all bands and valleys, is 2.65 mₑ. Three bands meet at the edge.", "The remaining notes are on the crystal's structure and ground state.", "The crystal's relaxation began in space group P3m1 with 12 atoms in the primitive cell, and ended within 0.03 Å of the higher symmetry of space group P-6m2.", "At its size, the gap in r²SCAN+rVV10 is typically 20 to 40% too narrow, by our tests, and can be under half the real one."]}, "run_times": {"this_property": ["r²SCAN+rVV10 single point with band energies, 5 runs (12 atoms, 200 k-points): from 10 s (bands at 42 k-points) to 30 s (bands at 320 k-points) on 16 vCPUs, summing to 96 s.", "r²SCAN+rVV10 single point with band energies, 2 runs (12 atoms, 200 k-points): 15 s (bands at 1 k-point) and 23 s (bands at 32 k-points) on 4 vCPUs (AMD EPYC).", "BoltzTraP2, band interpolation and Boltzmann transport (12 atoms, 6 bands, 284 irreducible k-points): 21 s on 4 vCPUs (Intel Xeon).", "Together these used 30 vCPU-minutes."]}}